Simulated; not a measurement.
{"material": "amorphous SiO₂/largely crystalline HfO₂ with an oxide layer of Pr", "family": "dipole layers between amorphous silica and largely crystalline hafnia", "design": {"dopant": "Pr", "codopant": null, "share": 50}, "added_cations_1e14_per_cm2": {"Pr": 7.26}, "method": "Learned potentials made this structure. NEP89 quenched the two films, and PET-MAD relaxed them, and then, with every mass set to 25 u, melted the middle of the stack at 5000 K, held it at 3200 K for 4.5 ps, cooled it to 1400 K in 9 ps and then to 100 K, and relaxed it. r²SCAN in our DFT code at 500 eV (PAW, Γ point, dipole correction) then relaxed it for up to 12 steps, towards 0.12 eV/Å. Atoms tagged 0 stayed where the potentials put them, and those tagged 2 moved as one body. The undoped stacks' and crystalline oxides' values were calculated beforehand in our DFT code, with the same PAW files. A threshold shift is the vacuum step of a blank, which is the same stack with a layer of HfO₂, less this stack's. The learned potential is poor for open 4f shells, so it melted La in place of Pr, and only the DFT relaxation tells the two apart. There Pr is trivalent, with its 4f electrons held in the core, so their levels are left out of the gap.", "check_against_measurements": "This method missed its check: for six elements, differences between mean shifts were 0.32 V off, where 0.25 was allowed and predicting no change gives 0.44. That supports a large change's direction, and not its size. The other quantities are unchecked. No measured shift was compared for Pr.", "limits": "There is no silicon channel, gate metal or fixed charge, and the layer was put at the interface by hand. The potentials have no explicit long-range electrostatics. PET-MAD's energies favour large dipoles more than r²SCAN's do, so it probably exaggerates differences between layers. The slab's free faces can set its gap. The melt's height is fixed by an assumed volume for each oxide, which the added thickness mostly repeats.", "note": "This is one small glass. Its step scatters from glass to glass by 0.6 to 1.2 V, depending on the layer, so only the mean of many is a prediction. A state's shares are as our DFT code divides it among the atoms, and another division would give other shares.", "caution": "Some of these results are doubtful; see the notes after them.", "zero_of_the_shifts": "The blank only adds HfO₂ to HfO₂, which should shift nothing, yet its vacuum step lies 0.26 ± 0.05 V from that of the stack with no layer, for an unknown cause. So the zero of these shifts is unsure by about that much, and those from the blank were mostly more negative than the measured ones.", "threshold_shift_of_all_cells_V": {"mean": -0.682, "standard_error": 0.071, "cells": 128, "mean_from_the_stack_with_no_layer": -0.417}, "r2SCAN": {"vacuum_step_hafnia_less_silica_eV": -1.534, "slab_gap_eV": 4.071, "highest_filled_state_shares": {"O": 0.94, "Si": 0.0, "Hf": 0.02, "Pr": 0.04}, "lowest_empty_state_shares": {"O": 0.47, "Si": 0.01, "Hf": 0.2, "Pr": 0.31}, "threshold_shift_V": 0.388, "largest_force_left_eV_per_angstrom": 1.742, "dopants": {"Pr": {"effective_coordination_number": 5.36, "oxygen_bond_angstrom": 2.406, "share_of_its_oxygens_on_Si": 0.53, "share_of_its_oxygens_on_Hf": 0.53}}, "Si_O_Si_bridges": 41, "oxygens_on_one_Si": 14, "O_O_bonds": 0}, "structure_from_the_learned_potentials": {"cell_angstrom": [10.5, 10.5, 30.0], "elements": "O O O O O O O O O Si O O Si Si O Si Si Si O O O O O O O Si O O O O O Si O O O O O O O O O O Si Si Si O Si O O O Si O O O Si Si O O Si Si Si O Si O Si Si O O Si O Si Si O Hf O O Hf Hf Hf O O Hf Hf O O O O Hf O O O O Hf Hf Hf Hf Hf O O O O Hf Hf O O O Hf O Hf O O O Hf Hf O O Hf O O Hf O Hf O O O Hf Hf O O O O O O Hf O O O O O O O O O O Pr O Pr O O Pr O Pr O O Pr Pr O Pr Pr O O O O O", "tags": "01101110110101000101001000100111001000011100110111111101000100000100111121112212122111121122111111222112222212221121222222121221111122122212111111111111111111111111", "positions_angstrom": [[2.528, 2.356, 8.042], [3.845, 9.078, 9.498], [9.663, 0.616, 10.833], [9.384, 2.866, 5.769], [3.463, 9.967, 16.957], [2.275, 4.557, 11.914], [9.778, 8.965, 13.531], [5.701, 1.542, 8.427], [4.967, 1.831, 10.926], [2.388, 8.412, 9.925], [9.777, 0.232, 6.039], [2.611, 7.509, 11.24], [1.121, 2.605, 8.816], [2.34, 1.286, 13.583], [4.651, 5.591, 5.5], [5.046, 5.304, 8.654], [5.757, 1.38, 6.815], [10.02, 9.798, 10.023], [10.267, 6.33, 7.855], [3.805, 1.883, 13.186], [6.161, 8.542, 8.157], [0.676, 4.146, 8.66], [7.388, 8.563, 12.88], [8.3, 8.687, 6.488], [2.06, 7.514, 8.64], [2.782, 2.344, 6.424], [5.146, 10.132, 12.411], [6.246, 7.569, 5.714], [6.214, 5.723, 7.622], [1.142, 9.457, 10.102], [1.197, 2.378, 13.085], [3.758, 0.803, 16.074], [2.756, 3.814, 5.736], [6.211, 10.37, 6.34], [10.14, 4.066, 11.981], [10.495, 1.789, 7.975], [9.468, 9.701, 8.494], [2.093, 6.323, 6.33], [4.251, 1.66, 6.201], [6.072, 8.372, 10.781], [1.247, 2.484, 10.441], [5.498, 4.571, 13.595], [6.706, 8.83, 6.66], [8.045, 3.649, 6.356], [5.817, 8.675, 12.361], [7.435, 2.477, 10.323], [3.29, 5.213, 6.318], [4.886, 7.614, 13.136], [5.021, 0.3, 15.183], [4.807, 6.61, 9.581], [5.11, 1.249, 12.443], [5.395, 4.058, 9.64], [9.51, 6.703, 12.448], [9.217, 8.604, 10.824], [1.117, 7.121, 7.369], [9.129, 5.339, 11.644], [1.428, 1.684, 5.775], [7.371, 4.934, 5.528], [9.78, 4.975, 8.621], [1.197, 3.407, 11.805], [6.162, 5.963, 6.017], [6.855, 2.518, 6.379], [9.676, 9.382, 6.923], [8.59, 4.231, 7.796], [10.389, 1.69, 6.343], [5.226, 8.236, 9.43], [3.717, 4.89, 7.848], [0.492, 8.458, 6.678], [7.04, 4.983, 13.784], [9.176, 5.443, 10.047], [5.94, 2.45, 9.781], [8.918, 8.278, 12.365], [3.527, 9.101, 24.5], [1.571, 1.532, 20.374], [2.083, 8.188, 18.484], [5.007, 8.302, 18.602], [1.778, 2.7, 24.07], [1.778, 7.949, 24.068], [1.783, 7.046, 20.265], [7.029, 6.66, 24.437], [10.174, 2.494, 20.039], [3.527, 5.285, 22.97], [5.278, 7.948, 24.069], [3.526, 0.604, 20.704], [0.052, 0.189, 20.913], [1.415, 5.776, 18.588], [10.147, 5.89, 16.141], [0.031, 0.036, 22.969], [3.291, 6.194, 16.754], [5.506, 5.683, 18.643], [0.025, 3.851, 24.494], [5.276, 9.416, 22.681], [0.221, 4.236, 19.202], [6.909, 4.305, 19.151], [5.139, 6.903, 20.236], [1.37, 7.122, 16.876], [6.847, 9.429, 18.64], [6.946, 5.52, 20.848], [0.028, 6.661, 24.436], [3.529, 1.411, 24.443], [1.778, 4.165, 22.678], [9.143, 3.951, 16.227], [5.486, 1.546, 20.36], [8.78, 9.42, 22.677], [1.78, 1.438, 22.488], [8.781, 6.69, 22.482], [8.778, 2.698, 24.063], [0.029, 9.103, 24.494], [8.79, 1.068, 20.353], [7.025, 3.849, 24.49], [5.274, 1.436, 22.482], [7.029, 1.41, 24.433], [8.876, 6.744, 20.401], [3.42, 9.669, 19.025], [5.278, 6.688, 22.485], [6.99, 0.1, 20.832], [5.276, 2.699, 24.064], [8.777, 4.168, 22.675], [8.783, 1.44, 22.481], [0.027, 5.284, 22.968], [1.78, 6.687, 22.485], [7.028, 0.033, 22.968], [2.044, 3.314, 19.63], [3.528, 3.852, 24.496], [8.574, 0.152, 18.549], [7.027, 5.285, 22.968], [3.528, 0.034, 22.974], [10.431, 7.878, 20.212], [8.024, 3.815, 14.395], [7.215, 6.274, 14.709], [3.528, 5.705, 20.645], [8.976, 1.887, 15.792], [1.781, 9.413, 22.676], [8.779, 7.951, 24.065], [7.295, 7.924, 19.879], [3.528, 6.66, 24.44], [0.028, 1.41, 24.44], [5.275, 4.166, 22.674], [5.344, 0.33, 18.78], [7.028, 9.101, 24.493], [0.101, 3.29, 17.389], [0.04, 8.742, 16.6], [0.105, 5.418, 20.899], [7.382, 2.566, 20.15], [0.02, 0.574, 17.036], [7.416, 3.802, 17.191], [4.262, 5.597, 11.957], [3.461, 8.273, 20.598], [2.319, 7.872, 15.22], [1.583, 8.325, 13.205], [7.632, 5.015, 12.183], [8.599, 2.009, 12.175], [5.108, 3.218, 19.42], [2.308, 1.105, 15.229], [4.622, 7.906, 16.069], [6.482, 2.068, 15.551], [1.764, 0.51, 18.703], [3.538, 4.317, 18.086], [8.704, 7.808, 15.555], [6.494, 1.708, 13.148], [7.008, 8.804, 16.78], [2.084, 10.402, 12.875], [8.848, 5.244, 18.959], [4.219, 2.24, 16.688]]}, "structure_after_r2SCAN": {"cell_angstrom": [10.5, 10.5, 30.0], "elements": "O O O O O O O O O Si O O Si Si O Si Si Si O O O O O O O Si O O O O O Si O O O O O O O O O O Si Si Si O Si O O O Si O O O Si Si O O Si Si Si O Si O Si Si O O Si O Si Si O Hf O O Hf Hf Hf O O Hf Hf O O O O Hf O O O O Hf Hf Hf Hf Hf O O O O Hf Hf O O O Hf O Hf O O O Hf Hf O O Hf O O Hf O Hf O O O Hf Hf O O O O O O Hf O O O O O O O O O O Pr O Pr O O Pr O Pr O O Pr Pr O Pr Pr O O O O O", "tags": "01101110110101000101001000100111001000011100110111111101000100000100111121112212122111121122111111222112222212221121222222121221111122122212111111111111111111111111", "positions_angstrom": [[2.528, 2.356, 8.042], [3.942, 9.023, 9.553], [9.661, 0.314, 10.939], [9.384, 2.866, 5.769], [3.873, 9.134, 16.352], [2.335, 4.478, 11.691], [10.208, 8.686, 13.412], [5.701, 1.542, 8.427], [5.077, 1.996, 10.906], [2.428, 8.465, 9.901], [9.777, 0.232, 6.039], [2.522, 7.628, 11.288], [1.121, 2.605, 8.816], [2.625, 1.14, 13.27], [4.651, 5.591, 5.5], [5.046, 5.304, 8.654], [5.757, 1.38, 6.815], [10.167, 9.688, 9.954], [10.267, 6.33, 7.855], [4.108, 1.733, 13.228], [6.161, 8.542, 8.157], [0.676, 4.146, 8.66], [7.785, 8.791, 12.646], [8.3, 8.687, 6.488], [2.06, 7.514, 8.64], [2.782, 2.344, 6.424], [5.45, 10.159, 12.026], [6.246, 7.569, 5.714], [6.214, 5.723, 7.622], [1.304, 9.637, 9.839], [1.49, 2.312, 13.064], [4.187, 0.068, 15.604], [2.756, 3.814, 5.736], [6.211, 10.37, 6.34], [10.245, 3.975, 12.052], [10.495, 1.789, 7.975], [9.468, 9.701, 8.494], [2.093, 6.323, 6.33], [4.251, 1.66, 6.201], [6.336, 8.252, 10.667], [1.15, 2.387, 10.432], [5.5, 4.534, 13.536], [6.706, 8.83, 6.66], [8.045, 3.649, 6.356], [6.204, 8.77, 12.198], [7.569, 2.42, 10.181], [3.29, 5.213, 6.318], [5.332, 7.746, 13.047], [5.461, -0.378, 14.722], [4.8, 6.567, 9.651], [5.335, 1.235, 12.29], [5.54, 4.056, 9.537], [9.396, 6.529, 12.496], [9.682, 8.281, 10.692], [1.117, 7.121, 7.369], [9.168, 5.176, 11.664], [1.428, 1.684, 5.775], [7.371, 4.934, 5.528], [9.78, 4.975, 8.621], [1.292, 3.328, 11.767], [6.162, 5.963, 6.017], [6.855, 2.518, 6.379], [9.676, 9.382, 6.923], [8.59, 4.231, 7.796], [10.389, 1.69, 6.343], [5.3, 8.165, 9.45], [3.717, 4.89, 7.848], [0.492, 8.458, 6.678], [7.074, 4.697, 13.723], [9.219, 5.349, 10.088], [6.055, 2.497, 9.713], [9.251, 8.189, 12.221], [4.091, 8.297, 23.947], [2.126, 0.732, 19.833], [2.639, 7.356, 17.885], [5.619, 7.575, 18.07], [2.342, 1.897, 23.517], [2.342, 7.146, 23.514], [2.325, 6.22, 19.652], [7.594, 5.856, 23.883], [10.741, 1.778, 19.671], [4.091, 4.482, 22.416], [5.842, 7.145, 23.515], [4.075, -0.227, 20.126], [0.6, -0.611, 20.36], [1.982, 4.926, 17.956], [10.648, 5.112, 15.626], [0.595, -0.768, 22.416], [3.967, 5.515, 16.364], [6.116, 4.881, 18.128], [0.59, 3.047, 23.94], [5.841, 8.612, 22.127], [0.786, 3.425, 18.659], [7.464, 3.471, 18.717], [5.705, 6.122, 19.663], [2.101, 6.24, 16.2], [7.422, 8.694, 18.143], [7.535, 4.749, 20.333], [0.593, 5.858, 23.883], [4.093, 0.607, 23.889], [2.342, 3.361, 22.125], [9.608, 3.182, 15.777], [6.022, 0.737, 19.808], [9.344, 8.616, 22.123], [2.344, 0.634, 21.935], [9.345, 5.887, 21.929], [9.342, 1.895, 23.51], [0.593, 8.299, 23.941], [9.359, 0.333, 19.834], [7.589, 3.045, 23.936], [5.839, 0.633, 21.929], [7.593, 0.606, 23.88], [9.438, 5.929, 19.844], [3.944, 8.849, 18.435], [5.842, 5.884, 21.931], [7.556, -0.718, 20.248], [5.84, 1.896, 23.51], [9.341, 3.364, 22.122], [9.348, 0.636, 21.927], [0.591, 4.481, 22.415], [2.344, 5.883, 21.931], [7.592, -0.771, 22.414], [2.599, 2.493, 19.046], [4.092, 3.048, 23.942], [9.157, -0.474, 17.97], [7.591, 4.481, 22.414], [4.092, -0.77, 22.42], [10.976, 7.073, 19.571], [7.99, 3.51, 14.388], [7.287, 6.015, 14.644], [4.096, 4.904, 20.036], [9.494, 1.341, 14.944], [2.345, 8.61, 22.123], [9.343, 7.148, 23.511], [7.882, 7.128, 19.321], [4.092, 5.856, 23.886], [0.592, 0.606, 23.886], [5.84, 3.362, 22.12], [5.917, -0.398, 18.16], [7.592, 8.297, 23.94], [0.539, 2.349, 16.924], [0.952, 8.017, 15.774], [0.701, 4.644, 20.333], [7.896, 1.776, 19.772], [0.503, -0.113, 16.553], [8.031, 2.695, 16.913], [4.052, 5.825, 12.224], [3.992, 7.468, 20.013], [2.993, 6.598, 14.282], [2.031, 8.515, 13.43], [7.739, 4.695, 12.173], [8.73, 1.924, 12.034], [5.659, 2.431, 18.944], [2.655, 0.357, 14.798], [5.377, 7.143, 15.518], [7.027, 1.214, 15.319], [2.244, -0.289, 18.147], [4.128, 3.556, 17.604], [9.388, 7.048, 15.058], [6.699, 1.621, 13.043], [7.746, 8.204, 16.282], [2.422, 10.43, 12.347], [9.404, 4.439, 18.402], [4.591, 1.472, 16.295]]}, "notes_on_the_results": {"known_limit": "Where our DFT code holds a lanthanide's 4f shell in the core, it uses pslibrary's PAW files with an added f projector. That projector was set by agreement with VASP, so a repeat in VASP isn't wholly independent. "}, "run_times": ["melt and quench of 2 cells with the learned potential PET-MAD, 64 runs (164 atoms): 1,977 to 4,476 s each on 4 vCPUs (AMD EPYC, Intel Xeon).", "r²SCAN relaxation in our DFT code, 128 runs (164 atoms): 141 to 1,120 s each on 16 vCPUs (AMD EPYC, Intel Xeon).", "HSE06 single point in our DFT code, 4 runs (164 atoms): 504 to 854 s each on 16 vCPUs (AMD EPYC, Intel Xeon)."]}